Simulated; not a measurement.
{"formula": "CuWO3F2", "space_group": "P2_1/m", "property": "orbital make-up of the electronic states", "method": {"name": "r²SCAN, with Löwdin's projections of the states", "program": "our DFT code", "known_error": "In our tests on 61 crystals, our DFT code and VASP agreed within 0.05 eV on a centre and 1 point on a share nine times in ten, but another choice of orbitals often changes a share by 10 to 60% of itself, and typically moves a centre by 0.1 eV, or by 0.3 for an early metal's d and 0.7 for a metal's p."}, "notes": ["Our DFT code projects the states on free atoms' orbitals, made orthogonal by Löwdin's method, and our own script averages over energy, so counts and shares are approximate.", "A shell's centre is the mean energy of the middle 80% of its filled states, over all its element's atoms, and its marks are the means around their 10% and 90% points. Its count includes its share of the bonds, so a formally empty shell has one too.", "What a shell has below the lowest energy that is counted, as in the 2s bands of N, O and F, is left out, so its count can be short.", "Energies are from the valence-band top, and states are counted down to −12 eV. A shell may have gaps between its marks, so its centre is a mean and needn't be a level. Weight in a distant band can pull a mark far out, and the centre too.", "The shares of the highest filled and the lowest empty state are means over any states that are degenerate with them. Those within 0.3 eV can differ, since a flatter band nearby can outweigh that state.", "The rest of the states lies in shells that aren't named, such as most elements' outer s, or in no orbital, as between the atoms. Most metals' empty p shells aren't projected on, so their neighbours' counts and shares take in part of that weight.", "These states are calculated without spin–orbit coupling, which would split W 5d.", "The remaining notes are on the crystal's structure and ground state.", "r²SCAN can choose the wrong magnetic order, or give one to a crystal that really has none."], "caution": "The crystal's structure or ground state is in some doubt; see the notes after the results.", "values": {"filled_shells": {"Cu 3d": {"electrons_per_atom": 9.1, "centre_eV": -1.62, "lower_mark_eV": -4.5, "upper_mark_eV": -0.3}, "W 5d": {"electrons_per_atom": 3.0, "centre_eV": -4.58, "lower_mark_eV": -6.3, "upper_mark_eV": -2.1}, "O 2p": {"electrons_per_atom": 4.8, "centre_eV": -2.89, "lower_mark_eV": -5.8, "upper_mark_eV": -0.7}, "F 2p": {"electrons_per_atom": 5.6, "centre_eV": -3.63, "lower_mark_eV": -5.8, "upper_mark_eV": -1.5}}, "shares_within_0.3_eV_of_the_valence_band_top_percent": {"Cu 3d": 60, "O 2p": 27, "F 2p": 10, "W 5d": 1, "the rest": 3}, "shares_within_0.3_eV_of_the_conduction_band_bottom_percent": {"Cu 3d": 68, "F 2p": 11, "O 2p": 10, "W 5d": 4, "the rest": 6}, "shares_of_the_highest_filled_state_percent": {"Cu 3d": 71, "F 2p": 14, "O 2p": 12, "the rest": 3}, "shares_of_the_lowest_empty_state_percent": {"Cu 3d": 69, "F 2p": 11, "O 2p": 9, "W 5d": 4, "the rest": 7}}, "structure": {"cell": {"a": 3.69, "b": 9.606, "c": 5.219, "beta": 106.03}, "sites": [["Cu", "2a", 0, 0, 0], ["W", "2e", 0.2136, 0.25, 0.5305], ["O", "2e", 0.7441, 0.25, 0.6144], ["O", "4f", 0.1244, 0.1094, 0.3081], ["F", "4f", 0.3414, 0.1105, 0.8558]], "relaxed_in": "r²SCAN", "starting_structure": "a calculated one from the Materials Project"}, "ground_state": {"method": "r²SCAN", "program": "our DFT code", "energy_above_hull_meV_per_atom": 0, "magnetic_order": "antiferromagnetic"}, "notes_on_the_results": {"notes": ["The remaining notes are on the crystal's structure and ground state.", "Without a U, the gap in r²SCAN of a compound with moments on an open d shell can be several times too narrow."]}, "run_times": {"this_property": ["Our DFT code, r²SCAN single point with density of states (28 atoms, 63 k-points, 540-point k-mesh for the density of states, spin-polarised): 4.0 min on 16 vCPUs (AMD EPYC)."]}}